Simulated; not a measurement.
{"formula": "K3Cu2FeF9", "space_group": "P-3m1", "property": "magnetic ground state among collinear orders", "method": {"name": "r²SCAN+U (U = 2.5 eV on Fe)", "program": "dft", "known_error": "On oxides and halides with a U in our tests, it told rightly whether a magnet has a net moment or is an antiferromagnet in 158 of 184, missed measured ordered moments by 0.3 μB on average, and gave an order to 10 of 11 that really have none. Its competing phases and elements may have used any of our builds. Put on one zero, their energies agreed within 0.13 meV per atom in nine of ten, but about one magnetic run in fifty ended in another state."}, "notes": ["The moments are spins alone, and a site's is that within a sphere whose radius is about 0.4 of its atom's shortest bond.", "A label such as F1 counts that element's sites, in the structure's order.", "Moments that are too large can reverse the polarisation's sign, as they do in iron."], "caution": "Some of these results are doubtful; see the notes after them.", "values": {"magnetic_order": "ferrimagnetic", "kind_of_order_is_decided_in_this_method": true, "net_moment_μB_per_formula_unit": 2.99, "magnetisation_T": 0.17, "site_moments_μB": {"Cu": -0.59, "Fe": 3.78, "F1": -0.07, "F2": 0.04}, "spin_polarisation_at_fermi_level_percent": -45, "list_of_orders": [{"order": "the ground state's order (spins opposed in none of the Cu–Cu pairs at 4.05 Å, all of the Cu–Fe pairs at 4.09 Å and all at 5.75 Å)", "energy_meV_per_magnetic_atom": -1.7}, {"order": "parallel spins", "energy_meV_per_magnetic_atom": 0}, {"order": "spins opposed in 1/3 of the Cu–Cu pairs at 4.05 Å, 2/3 of the Cu–Fe pairs at 4.09 Å and 1/3 at 5.75 Å (0.4 μB on Cu)", "energy_meV_per_magnetic_atom": 13.0}, {"order": "spins opposed in all of the Cu–Cu pairs at 4.05 Å, all of the Cu–Fe pairs at 4.09 Å and none at 5.75 Å (0.2 μB on Cu)", "energy_meV_per_magnetic_atom": 73}]}, "structure": {"cell": {"a": 5.742, "c": 7.002}, "sites": [["K", "1a", 0, 0, 0], ["K", "2d", "1/3", "2/3", 0.3245], ["Cu", "2d", "1/3", "2/3", 0.8372], ["Fe", "1b", 0, 0, 0.5], ["F", "3e", 0.5, 0, 0], ["F", "6i", 0.1647, 0.8353, 0.6617]], "relaxed_in": "r²SCAN+U (U = 2.5 eV on Fe)", "starting_structure": "a calculated one from the Alexandria database"}, "ground_state": {"method": "r²SCAN+U", "program": "dft", "energy_above_hull_meV_per_atom": 34}, "notes_on_the_results": {"notes": ["By their coarse meshes of k-points, the list's energies can be several meV off.", "The polarisation is averaged over about 0.1 eV, and is negative since it favours the minority spin.", "Spins are parallel out to 4.02 Å, and opposed in all of the Cu–Fe pairs at 4.07 Å and in all at 5.70 Å. The pairs that F bridges at over 140° are Cu–F–Cu at 4.02 Å (180°), all parallel; and Cu–F–Fe at 4.07 Å (178°), all opposed.", "This is the lowest state found from 15 collinear starts. The list's distances and energies, per Cu or Fe atom, are from rougher runs with fewer k-points, on the structure relaxed from parallel spins. With the two compared states relaxed and with the full k-points, this state lies 12.9 meV per Cu or Fe atom below parallel spins. The list leaves out further states, from +4.5 up.", "This order ends lower than in the list, after a relaxation that strains the crystal by up to 1.1% and shifts atoms by up to 0.07 Å.", "The Cu ions lie on a symmetry axis and, by a rough count from the net moment, may have their d level partly filled. Uniform strains that split it led to no clearly lower state, but no run started from a Jahn–Teller distortion that alternates from ion to ion. So r²SCAN+U could have missed a gap that needs such a distortion, or an order of the orbitals or charges.", "The electrons with a U may settle in several states, and this is the lowest that a search found in this cell.", "The ground state's Fermi level lies about 0.5 eV below a gap of about 1.4 eV, with 2 holes between them for every 15 atoms. The minority spin has a gap of 1.81 eV, with the Fermi level within 0.05 eV of its lower edge.", "The crystal comes out as a metal with its U, which suits insulators: a U favours moments, and an order of charges or orbitals that would open a gap can be missed."]}}